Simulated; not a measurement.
{"formula": "RbKAs2P", "space_group": "Fmmm", "property": "Bader charges", "method": {"name": "r²SCAN+rVV10, with Bader's analysis of the density", "program": "our DFT code", "known_error": "In our tests on over 100 crystals, our DFT code's and VASP's mean charges of an element differed by 0.01 e in the median, and by about 0.3 e at most, in perchlorates, where our DFT code's match a calculation with all the electrons."}, "notes": ["A Bader charge is not an oxidation state: in a salt it's usually smaller, and in an alloy it also counts how the atoms share the space.", "Our own script averages the atoms' charges, and gives any maximum of the density on a bond between two like atoms of a non-metal or metalloid to those atoms."], "caution": "The crystal's structure or ground state is in some doubt; see the notes after the results.", "values": {"mean_charges_e": {"Rb": 0.76, "K": 0.8, "As": -0.46, "P": -0.63}, "mean_basin_volumes_Å3": {"Rb": 28.6, "K": 23.7, "As": 34.7, "P": 36.2}}, "structure": {"cell": {"a": 8.987, "b": 9.807, "c": 14.336}, "sites": [["Rb", "8h", 0, 0.23, 0], ["K", "8f", 0.25, 0.25, 0.25], ["As", "16n", 0.2193, 0, 0.4164], ["P", "8i", 0, 0, 0.3368]], "relaxed_in": "r²SCAN+rVV10", "starting_structure": "a calculated one from the Open Quantum Materials Database"}, "ground_state": {"method": "r²SCAN+rVV10", "program": "our DFT code", "energy_above_hull_meV_per_atom": 23, "magnetic_order": "none"}, "notes_on_the_results": {"notes": ["The remaining notes are on the crystal's structure and ground state.", "At its size, the gap in r²SCAN+rVV10 is typically 20 to 40% too narrow, by our tests, and can be under half the real one."]}, "run_times": {"this_property": ["Our DFT code, r²SCAN+rVV10 single point with Bader charges (10 atoms, 147 k-points): 43 s on 4 vCPUs (Intel Xeon)."]}}